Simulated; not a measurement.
{"material": "amorphous SiO₂/largely crystalline HfO₂ with an oxide layer of Dy, at 3.6×10¹⁴ cations/cm²", "family": "thinner and thicker dipole layers between amorphous silica and largely crystalline hafnia", "design": {"dopant": "Dy", "codopant": null, "share": 50, "cations": 4}, "added_cations_1e14_per_cm2": {"Dy": 3.63}, "method": "Learned potentials made this structure. NEP89 quenched the two films, and PET-MAD relaxed them, and then, with every mass set to 25 u, melted the middle of the stack at 5000 K, held it at 3200 K for 4.5 ps, cooled it to 1400 K in 9 ps and then to 100 K, and relaxed it. r²SCAN in our DFT code at 500 eV (PAW, Γ point, dipole correction) then relaxed it for up to 12 steps, towards 0.12 eV/Å. Atoms tagged 0 stayed where the potentials put them, and those tagged 2 moved as one body. The undoped stacks' and crystalline oxides' values were calculated beforehand in our DFT code, with the same PAW files. A threshold shift is the vacuum step of a blank, which is the same stack with a layer of HfO₂, less this stack's. The learned potential is poor for open 4f shells, so it melted Y in place of Dy, and only the DFT relaxation tells the two apart. There Dy is trivalent, with its 4f electrons held in the core, so their levels are left out of the gap. The blank's layer has as many cations as this one. What HSE06 adds to the blank is taken from a blank with eight. No cell was tested for whether bonds still join the silica to the hafnia.", "check_against_measurements": "At this dose the method failed its check. With La, Al and Y, mean shifts from the blank were 0.165 V off, where predicting no shift gives 0.166, though the three came out in the measured order. From the stack with no layer, which wasn't the check's zero, they were 0.05 V off. The measured values were interpolated or scaled from other doses, and the other elements and quantities are unchecked at this one. Measured with Dy alone, in other stacks: about −0.25 V from a 1 nm cap, of which an unknown share reached the interface (Van Elshocht et al., Journal of Vacuum Science and Technology B 27, 209, 2009).", "limits": "There is no silicon channel, gate metal or fixed charge, and the layer was put at the interface by hand. The potentials have no explicit long-range electrostatics. PET-MAD's energies favour large dipoles more than r²SCAN's do, so it probably exaggerates differences between layers. The slab's free faces can set its gap. The melt's height is fixed by an assumed volume for each oxide, which the added thickness mostly repeats.", "note": "This is one small glass. Its step scatters from glass to glass by 0.6 to 1.2 V, depending on the layer, so only the mean of many is a prediction. A state's shares are as our DFT code divides it among the atoms, and another division would give other shares.", "caution": "Some of these results are doubtful; see the notes after them.", "zero_of_the_shifts": "The blank only adds HfO₂ to HfO₂, which should shift nothing, yet its vacuum step lies 0.21 ± 0.05 V from that of the stack with no layer, for an unknown cause. So the zero of these shifts is unsure by about that much, and those from the blank were mostly more negative than the measured ones. This layer's mean shift is negative from the blank and positive from the stack with no layer, so the calculation doesn't show which way it moves a threshold.", "threshold_shift_of_all_cells_V": {"mean": -0.096, "standard_error": 0.072, "cells": 127, "mean_from_the_stack_with_no_layer": 0.116}, "r2SCAN": {"vacuum_step_hafnia_less_silica_eV": -3.237, "slab_gap_eV": 3.291, "highest_filled_state_shares": {"Si": 0.03, "O": 0.96, "Hf": 0.0, "Dy": 0.01}, "lowest_empty_state_shares": {"Si": 0.0, "O": 0.4, "Hf": 0.6, "Dy": 0.0}, "threshold_shift_V": 1.493, "largest_force_left_eV_per_angstrom": 0.088, "dopants": {"Dy": {"effective_coordination_number": 4.91, "oxygen_bond_angstrom": 2.231, "share_of_its_oxygens_on_Si": 0.63, "share_of_its_oxygens_on_Hf": 0.58}}, "Si_O_Si_bridges": 40, "oxygens_on_one_Si": 16, "O_O_bonds": 0}, "structure_from_the_learned_potentials": {"cell_angstrom": [10.5, 10.5, 28.0], "elements": "Si O O O O O O Si O Si O O Si O Si Si O O O O O O O Si O Si Si Si O Si O O Si O Si O O O Si Si O O O O O O Si Si O O O O O O Si Si O O O O O Si Si O O O O Si O Si O Si O Hf Hf O Hf Hf Hf O O Hf Hf O O Hf Hf O Hf O O O O O O O Hf O Hf Hf O O O Hf O O O O O O Hf O O Hf O O O Hf O O O Hf O O O Hf O Hf O O O O O O O Hf Hf O Hf Hf O O O O Dy Dy O O Dy O O O Dy O", "tags": "0001010101010001011001101010100111000001011010011110001100101100101111101222212122212212112121222111122122112211111112222221122111212121122121111111111111", "positions_angstrom": [[4.192, 7.309, 6.344], [10.113, 2.678, 7.02], [5.676, 0.878, 5.222], [0.872, 1.653, 18.539], [7.445, 2.252, 6.727], [2.624, 8.468, 13.138], [2.158, 2.069, 6.498], [2.654, 9.191, 14.589], [2.629, 6.923, 6.116], [0.371, 0.682, 11.594], [1.363, 6.406, 8.444], [2.597, 8.007, 10.458], [7.486, 5.762, 8.678], [6.693, 7.176, 8.565], [5.198, 10.013, 6.041], [8.283, 0.302, 9.873], [8.448, 8.192, 6.477], [7.566, 4.98, 10.131], [9.003, 5.62, 12.456], [10.499, 6.681, 6.076], [5.989, 3.708, 5.354], [3.481, 2.873, 10.648], [0.075, 7.229, 10.75], [3.377, 1.341, 7.294], [9.299, 8.236, 13.022], [1.363, 6.176, 6.816], [7.797, 8.512, 13.77], [5.959, 2.256, 6.104], [6.634, 9.088, 12.762], [1.162, 3.162, 7.18], [6.44, 9.789, 7.062], [6.214, 5.225, 12.524], [1.549, 6.752, 10.075], [9.51, 0.119, 10.894], [8.837, 1.728, 7.324], [5.156, 6.067, 5.984], [8.263, 9.516, 8.88], [6.666, 4.734, 7.724], [5.213, 7.354, 9.182], [2.371, 5.438, 15.704], [4.788, 8.552, 5.437], [4.269, 9.934, 11.749], [4.799, 6.008, 9.926], [4.737, 2.256, 7.204], [6.853, 0.247, 10.727], [1.644, 3.34, 8.735], [6.424, 5.077, 6.13], [5.85, 9.595, 11.373], [8.162, 9.442, 15.058], [1.565, 10.105, 11.481], [2.534, 4.263, 17.012], [8.926, 6.031, 7.994], [8.643, 1.626, 8.932], [3.774, 10.405, 6.71], [2.81, 1.627, 15.36], [7.472, 5.649, 11.613], [4.245, 7.67, 7.941], [7.83, 5.786, 5.629], [5.513, 8.535, 10.229], [1.404, 4.589, 6.493], [3.714, 5.561, 14.868], [9.36, 7.17, 11.775], [8.938, 6.659, 6.484], [8.978, 0.225, 6.712], [10.453, 0.936, 13.124], [2.813, 1.052, 8.791], [2.053, 5.504, 10.916], [2.27, 2.274, 9.8], [0.986, 1.916, 10.749], [2.816, 9.129, 11.641], [7.828, 7.224, 11.189], [8.029, 9.513, 7.27], [2.587, 9.227, 17.54], [9.562, 1.533, 22.352], [4.314, 9.366, 21.251], [0.815, 7.927, 22.775], [6.063, 1.531, 22.352], [0.627, 3.113, 17.186], [9.562, 6.782, 22.351], [4.429, 9.66, 19.11], [2.564, 8.25, 20.958], [7.812, 9.369, 21.254], [2.563, 6.779, 22.348], [9.61, 4.47, 17.125], [0.809, 5.487, 22.717], [0.813, 4.116, 21.249], [9.517, 5.838, 18.643], [7.808, 5.489, 22.724], [2.64, 0.354, 18.713], [0.752, 9.666, 19.129], [7.814, 2.681, 22.778], [6.121, 7.13, 16.87], [6.063, 3.002, 20.963], [0.83, 4.357, 19.044], [7.814, 7.931, 22.778], [4.312, 7.928, 22.777], [7.811, 4.119, 21.252], [2.172, 6.691, 16.781], [7.829, 8.486, 17.234], [6.128, 0.599, 18.676], [7.877, 9.643, 19.021], [2.563, 2.999, 20.957], [4.311, 2.678, 22.776], [4.494, 8.464, 17.288], [7.808, 0.24, 22.727], [9.551, 0.28, 20.767], [4.217, 6.9, 18.63], [3.902, 8.57, 15.401], [0.815, 2.678, 22.776], [2.558, 0.275, 20.766], [2.497, 5.679, 18.673], [9.658, 9.695, 17.152], [7.803, 6.984, 18.732], [4.387, 2.987, 17.37], [7.478, 7.043, 14.433], [4.364, 1.692, 18.966], [5.823, 4.51, 17.061], [0.813, 9.366, 21.25], [9.561, 8.254, 20.963], [6.058, 0.279, 20.766], [0.809, 0.237, 22.719], [4.313, 4.117, 21.25], [2.559, 5.525, 20.765], [7.883, 1.723, 18.857], [6.131, 1.979, 17.075], [6.063, 6.78, 22.351], [6.057, 5.528, 20.765], [6.009, 5.827, 18.598], [9.394, 1.912, 16.79], [0.758, 6.931, 18.867], [4.313, 0.237, 22.722], [0.948, 5.058, 15.078], [6.064, 8.252, 20.963], [6.127, 9.693, 17.169], [9.55, 5.529, 20.766], [7.747, 3.24, 17.211], [9.551, 0.574, 18.663], [9.562, 3.004, 20.963], [2.563, 1.53, 22.349], [0.786, 8.359, 17.368], [4.312, 5.486, 22.721], [7.739, 4.27, 15.368], [7.741, 4.433, 18.956], [1.226, 2.076, 15.498], [5.922, 5.548, 14.93], [3.966, 4.773, 11.347], [4.228, 4.389, 19.069], [9.525, 7.12, 16.811], [9.342, 5.661, 14.957], [1.151, 9.084, 15.331], [3.93, 2.772, 15.257], [3.085, 1.289, 16.956], [10.077, 0.294, 15.045], [2.889, 0.318, 14.43]]}, "structure_after_r2SCAN": {"cell_angstrom": [10.5, 10.5, 28.0], "elements": "Si O O O O O O Si O Si O O Si O Si Si O O O O O O O Si O Si Si Si O Si O O Si O Si O O O Si Si O O O O O O Si Si O O O O O O Si Si O O O O O Si Si O O O O Si O Si O Si O Hf Hf O Hf Hf Hf O O Hf Hf O O Hf Hf O Hf O O O O O O O Hf O Hf Hf O O O Hf O O O O O O Hf O O Hf O O O Hf O O O Hf O O O Hf O Hf O O O O O O O Hf Hf O Hf Hf O O O O Dy Dy O O Dy O O O Dy O", "tags": "0001010101010001011001101010100111000001011010011110001100101100101111101222212122212212112121222111122122112211111112222221122111212121122121111111111111", "positions_angstrom": [[4.192, 7.309, 6.344], [10.113, 2.678, 7.02], [5.676, 0.878, 5.222], [1.05, 1.905, 18.047], [7.445, 2.252, 6.727], [2.722, 8.512, 12.902], [2.158, 2.069, 6.498], [2.768, 9.374, 14.266], [2.629, 6.923, 6.116], [0.301, 0.738, 11.46], [1.363, 6.406, 8.444], [2.582, 8.149, 10.241], [7.486, 5.762, 8.678], [6.693, 7.176, 8.565], [5.198, 10.013, 6.041], [8.24, 0.323, 9.829], [8.448, 8.192, 6.477], [7.619, 4.988, 10.117], [9.069, 5.796, 12.325], [10.499, 6.681, 6.076], [5.989, 3.708, 5.354], [3.401, 2.929, 10.712], [0.076, 7.388, 10.594], [3.377, 1.341, 7.294], [9.323, 8.436, 12.81], [1.363, 6.176, 6.816], [7.831, 8.724, 13.547], [5.959, 2.256, 6.104], [6.6, 9.262, 12.626], [1.162, 3.162, 7.18], [6.44, 9.789, 7.062], [6.278, 5.365, 12.455], [1.556, 6.853, 10.01], [9.425, 0.099, 10.886], [8.837, 1.728, 7.324], [5.156, 6.067, 5.984], [8.263, 9.516, 8.88], [6.666, 4.734, 7.724], [5.213, 7.354, 9.182], [2.466, 5.578, 15.309], [4.788, 8.552, 5.437], [4.206, 10.117, 11.524], [4.801, 6.044, 9.996], [4.737, 2.256, 7.204], [6.776, 0.367, 10.59], [1.644, 3.34, 8.735], [6.424, 5.077, 6.13], [5.785, 9.729, 11.232], [8.235, 9.676, 14.807], [1.474, 10.134, 11.451], [2.729, 4.464, 16.635], [8.926, 6.031, 7.994], [8.643, 1.626, 8.932], [3.774, 10.405, 6.71], [2.977, 1.772, 14.962], [7.52, 5.758, 11.523], [4.245, 7.67, 7.941], [7.83, 5.786, 5.629], [5.494, 8.57, 10.193], [1.404, 4.589, 6.493], [3.727, 5.698, 14.355], [9.36, 7.343, 11.593], [8.938, 6.659, 6.484], [8.978, 0.225, 6.712], [10.403, 1.221, 12.929], [2.813, 1.052, 8.791], [2.045, 5.7, 10.992], [2.275, 2.288, 9.778], [0.919, 1.915, 10.588], [2.798, 9.243, 11.426], [7.816, 7.33, 11.059], [8.029, 9.513, 7.27], [2.708, 9.386, 17.255], [9.69, 1.814, 21.948], [4.442, 9.648, 20.847], [0.943, 8.208, 22.371], [6.19, 1.812, 21.948], [0.742, 3.423, 16.71], [9.69, 7.064, 21.946], [4.578, 9.932, 18.727], [2.692, 8.531, 20.554], [7.939, 9.65, 20.85], [2.691, 7.06, 21.944], [9.669, 4.718, 16.754], [0.937, 5.768, 22.313], [0.941, 4.397, 20.845], [9.639, 6.101, 18.249], [7.936, 5.77, 22.32], [2.75, 0.603, 18.301], [0.868, 9.951, 18.752], [7.942, 2.962, 22.374], [6.213, 7.363, 16.542], [6.191, 3.283, 20.558], [0.953, 4.602, 18.61], [7.942, 8.212, 22.374], [4.44, 8.209, 22.372], [7.939, 4.4, 20.848], [2.254, 6.856, 16.351], [7.945, 8.735, 16.852], [6.258, 0.852, 18.278], [7.994, 9.918, 18.645], [2.691, 3.28, 20.553], [4.438, 2.959, 22.372], [4.632, 8.721, 16.948], [7.936, 0.521, 22.322], [9.679, 0.561, 20.363], [4.316, 7.143, 18.259], [4.026, 8.787, 15.087], [0.943, 2.959, 22.372], [2.686, 0.556, 20.362], [2.636, 5.913, 18.269], [9.775, 9.918, 16.833], [7.932, 7.234, 18.355], [4.515, 3.185, 16.958], [7.554, 7.268, 14.243], [4.47, 1.955, 18.579], [5.918, 4.733, 16.695], [0.941, 9.647, 20.846], [9.689, 8.535, 20.559], [6.186, 0.56, 20.362], [0.937, 0.518, 22.315], [4.44, 4.398, 20.845], [2.687, 5.806, 20.361], [8.015, 1.986, 18.474], [6.266, 2.206, 16.681], [6.191, 7.061, 21.947], [6.185, 5.809, 20.36], [6.121, 6.068, 18.219], [9.515, 2.169, 16.404], [0.896, 7.175, 18.5], [4.441, 0.518, 22.318], [1.008, 5.048, 14.866], [6.192, 8.534, 20.559], [6.263, 9.942, 16.789], [9.678, 5.81, 20.361], [7.852, 3.493, 16.833], [9.697, 0.856, 18.278], [9.69, 3.285, 20.559], [2.691, 1.811, 21.945], [0.9, 8.588, 17.007], [4.44, 5.767, 22.317], [7.816, 4.488, 15.016], [7.844, 4.691, 18.582], [1.407, 2.209, 15.182], [5.977, 5.78, 14.628], [3.9, 4.84, 11.431], [4.357, 4.64, 18.692], [9.664, 7.353, 16.442], [9.417, 5.852, 14.636], [1.281, 9.335, 15.031], [4.047, 2.966, 14.854], [3.367, 1.356, 16.514], [10.169, 0.535, 14.807], [3.018, 0.481, 14.006]]}, "notes_on_the_results": {"known_limit": "Where our DFT code holds a lanthanide's 4f shell in the core, it uses pslibrary's PAW files with an added f projector. That projector was set by agreement with VASP, so a repeat in VASP isn't wholly independent. "}, "run_times": ["melt and quench of 2 cells with the learned potential PET-MAD, 64 runs (154 atoms): 2,453 to 8,651 s each on 4 vCPUs (AMD EPYC, Intel Xeon).", "r²SCAN relaxation in our DFT code, 128 runs (154 atoms): 119 to 1,497 s each on 16 vCPUs (AMD EPYC, Intel Xeon).", "HSE06 single point in our DFT code, 4 runs (154 atoms): 420 to 805 s each on 16 vCPUs (AMD EPYC, Intel Xeon)."]}